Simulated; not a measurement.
{"what": "The least recoil energy that knocks SiO off a surface, as in sputtering and in the ion step of plasma atomic layer etching", "surface": "Si₀.₅Ge₀.₅(100)-(2×1), with one H on each dimer atom, then modified (added O: 1 in the cell, or 0.8 per nm²)", "kick": "It's given to the group SiO, led by its Si, with ligands that it shared with its neighbours, along the outward normal. All its atoms get the same velocity, whereas a real collision usually hits one. Of a recoil of the Si alone, only 64% would be the motion of the group as a whole, so its threshold could be quite different.", "series": "Other records change the material, its ending, the modifier, its coverage, the kicked atoms or the angle.", "method": "Born–Oppenheimer molecular dynamics in plane-wave PAW DFT, with r²SCAN in VASP, a cutoff of 400 eV and no dipole correction. It has a shifted 2×2 mesh, Gaussian smearing of 0.08 eV, whose free energy it follows, and the PAW files Ge, H, O and Si.", "search": "The kicked atoms are given one common velocity, and the rest start still, at 0 K. Velocity Verlet moves them on VASP's forces, with no thermostat and a time step that keeps each move under about 0.1 Å. As bonds stretch, the electrons are solved again from spin-polarised starts, and a lower state is taken. A trial near the threshold then goes back to about where that state became the lower. The energy that it still gains is added to the outward motion of the kicked atoms and their ligands. A trial ends once the leading atom has turned back, or has come clear, with whatever it carries, by 2.5 Å more than the covalent radii's sum and at least 4 Å, or by 0.8 Å less once it's over the whole slab and pulled by under 0.2 eV/Å. One that does neither in 1.6 ps or 700 steps, or that nears the slab's next image, counts as not leaving. One that is clear counts as leaving if it has energy to spare. That is its kinetic energy along the normal, less the binding that remains and the numerical drift of the total energy, of which a hot molecule, or one with atoms that weren't kicked, is charged only its rise's share. The binding comes from the slab and the fragment calculated apart, each neutral and as it stands. Kicks are tried until one that takes it off and one that doesn't lie within 6%. That assumes that a stronger kick never does less, which can fail where the atom runs into others or can take them with it. Where that seemed likely, a weaker kick was tried too.", "limits": "This is one site and one direction, and counts only the first flight. What leaves is taken to be neutral, and the electrons stay in their lowest state that was found. Their total spin is free to change, which a real flight may be too quick for, and would then cost more. There are no vibrations, which would spread the threshold, and no spin–orbit coupling, which would lower it for a heavy open-shell atom. It isn't the ion energy at which sputtering begins, since an ion passes on only part of its energy, and that has to be turned outwards.", "check_against_measurements": "Three thresholds in r²SCAN were checked against electron-beam damage. A threshold's largest part is the energy to free an atom, which was checked by 24 elements' cohesive energies, without zero-point or spin–orbit terms. In r²SCAN those are a mean of 0.36 eV (6%) off, and the differences between elements 0.51 eV (25%), of which 94% have the right sign. The three thresholds meet the marks that were set beforehand, and those differences miss theirs, of 20%. Neither check has a surface of this sort, so it's unchecked.", "slab": "Ge₂₈H₂₄OSi₂₈, over 122 Å². The slab was cut from the bulk crystal, with 7 atomic layers and an H-capped back. The lowest 2 layers and their H are held. Of the surface before its modification: The alloy is one random arrangement, with each layer half Ge and every dimer Si–Ge, whereas Ge gathers at a real face. The modified layer is the lowest, in r²SCAN+rVV10 in our DFT code, of those that learned potentials proposed after 4,057 trial structures. A plasma leaves a layer that is less ordered, and often thicker. Its lattice is r²SCAN+rVV10's, from our DFT code. Its free atoms were relaxed in r²SCAN in VASP, to a largest force of 0.04 eV/Å.", "threshold_in_r²SCAN": {"eV": 10.2, "between_eV": [10.0, 10.31], "found": "as the middle of those two kicks, to within 1.5%", "the_Si_leaves_just_above_it_as": "SiO", "ratio_to_the_frozen_removal_energy": 1.38}, "the_kicked_atoms": {"about": "In r²SCAN, before the kick. Bonds are judged by distance, up to 1.25 times the covalent radii's sum, but none is counted between a compound's cations, and only one for an H on a non-metal. Bader's charges scatter by about 0.1 e between like atoms, and divide a bond between the host's own atoms unreliably.", "kicked_mass_Da": 44.1, "depth_of_the_Si_under_the_highest_atom_Å": 2.83, "bonds_to_the_rest_Å": {"Si–Ge": [2.37, 2.39, 2.4], "O–Si": [1.65]}, "bonds_within_the_group_Å": {"Si–O": [1.65]}, "in_the_way": "Going straight, a kicked Si would pass 2.06 Å from Ge 65. They're 2.37 Å apart at rest, and their covalent radii sum to 2.31. So it probably has to squeeze past, and the threshold may not be a measure of its bonds alone.", "Bader_charges_e": {"the_kicked_Si": 1.16, "the_whole_group": -0.48, "mean_of_the_atoms_that_hold_it": {"Ge": -0.16, "Si": 1.55}}, "the_slab's_gap_on_these_k_points_eV": 1.78}, "frozen_removal_energy": {"about": "The energy to take the kicked atoms far away with every atom frozen, theirs and the slab's, as single points on the r²SCAN structure. The slab and the free atoms are each neutral, and each the lowest that a few starting spins led to. The other methods start from r²SCAN's electronic states, and only rVV10 has long-range dispersion. Nothing relaxes, so it's more than a desorption energy.", "eV": {"r²SCAN": 7.38, "r²SCAN+rVV10": 7.6, "PBEsol": 7.1, "RPBE": 5.9, "HSE06": 7.63}, "the_methods": "agree that it costs energy", "spread_eV": 1.74, "spread_%_of_r²SCAN's": 23.5, "moments_in_r²SCAN_μB": {"free SiO": 0, "the slab that is left": 0.0}}, "trials_in_r²SCAN": [{"kick_eV": 9.415, "outcome": "the Si turned back", "after_fs": 182, "steps_calculated": 122, "highest_rise_of_the_group's_centre_Å": 3.41, "gained_by_changes_of_spin_state_eV": 0.02, "drift_of_the_total_energy_%_of_the_kick": 0.6}, {"kick_eV": 10.0, "outcome": "the Si turned back", "after_fs": 211, "steps_calculated": 141, "highest_rise_of_the_group's_centre_Å": 4.33, "gained_by_changes_of_spin_state_eV": 0.03, "drift_of_the_total_energy_%_of_the_kick": 0.5}, {"kick_eV": 10.31, "outcome": "SiO leaves", "after_fs": 168, "steps_calculated": 120, "highest_rise_of_the_group's_centre_Å": 5.69, "kinetic_energy_along_the_normal_eV": 1.55, "binding_that_remains_eV": 0.04, "spare_eV": 1.44, "gained_by_changes_of_spin_state_eV": 0.07, "drift_of_the_total_energy_%_of_the_kick": 1.1}, {"kick_eV": 10.63, "outcome": "SiO leaves", "after_fs": 141, "steps_calculated": 96, "highest_rise_of_the_group's_centre_Å": 5.36, "kinetic_energy_along_the_normal_eV": 2.02, "binding_that_remains_eV": 0.06, "spare_eV": 1.89, "gained_by_changes_of_spin_state_eV": 0.01, "drift_of_the_total_energy_%_of_the_kick": 1.1}], "the_slowest_flight_that_left": {"about": "In r²SCAN, after the kick of 10.31 eV. The rise, the kinetic energy and the pull are along the normal, for the centre of mass of the kicked atoms with any ligands that hung on them, less any that have broken away. Their moment is that within the PAW spheres, which hold only part of it.", "columns": ["fs", "rise_Å", "kinetic_energy_eV", "the_cell's_potential_energy_eV", "pull_back_eV_per_Å", "moment_μB"], "rows": [[8.09, 0.53, 8.85, 1.38, 4.76, 0.0], [16.82, 1.03, 6.2, 3.4, 5.27, 0.0], [27.3, 1.52, 4.09, 4.96, 3.04, 0.04], [40.8, 2.04, 2.97, 5.83, 1.44, 0.04], [54.3, 2.51, 2.51, 6.53, 0.72, 0.11], [70.8, 3.03, 2.1, 7.03, 0.76, 0.27], [87.3, 3.51, 1.87, 7.27, 0.18, 0.2], [105.3, 4.02, 1.75, 7.38, 0.3, 0.14], [123.3, 4.51, 1.63, 7.62, 0.22, 0.07], [142.8, 5.02, 1.56, 7.64, 0.02, 0.01], [162.3, 5.53, 1.55, 7.63, 0.03, 0.0]], "hardest_pull_eV_per_Å": 5.48, "at_a_rise_of_Å": 0.87, "as_SiO_comes_clear": {"angle_from_the_normal_deg": 16, "kinetic_energy_of_its_sideways_motion_eV": 0.13, "kinetic_energy_of_its_rotation_and_vibration_eV": 0.19, "kinetic_energy_of_the_slab_eV": 0.83, "largest_move_of_an_atom_of_the_slab_Å": 1.69}}, "tests_of_the_method": {"The frozen removal energy in r²SCAN on a Γ-centred 3×3 mesh": {"eV": 7.32, "difference_eV": -0.06, "difference_%": -0.8}}, "structure": {"about": "In Å, with atoms counted from 0.", "cell": [[11.067, 0.0, 0.0], [0.0, 11.067, 0.0], [0.0, 0.0, 24.8]], "symbols": ["Si", "Si", "Ge", "Si", "Ge", "Si", "Ge", "Ge", "Ge", "Si", "Ge", "Si", "Si", "Si", "Ge", "Ge", "H", "H", "H", "H", "H", "H", "H", "H", "H", "H", "H", "H", "H", "H", "H", "H", "Si", "Ge", "Ge", "Si", "Ge", "Si", "Si", "Ge", "Si", "Ge", "Si", "Ge", "Si", "Ge", "Ge", "Si", "Ge", "Si", "Si", "Ge", "Si", "Ge", "Ge", "Si", "Ge", "Si", "Si", "Ge", "Ge", "Ge", "Si", "Si", "Si", "Ge", "Si", "Ge", "Si", "Ge", "Si", "Ge", "H", "H", "H", "H", "H", "H", "H", "H", "O"], "positions": [[8.3, 5.533, 2.959], [0.0, 8.3, 2.959], [8.3, 0.0, 2.959], [0.0, 2.767, 2.959], [2.767, 5.533, 2.959], [5.533, 8.3, 2.959], [2.767, 0.0, 2.959], [5.533, 2.767, 2.959], [9.683, 4.15, 4.343], [1.383, 6.917, 4.343], [9.683, 9.683, 4.343], [1.383, 1.383, 4.343], [4.15, 4.15, 4.343], [6.917, 6.917, 4.343], [4.15, 9.683, 4.343], [6.917, 1.383, 4.343], [7.483, 4.721, 2.046], [9.133, 6.326, 2.044], [0.831, 9.102, 2.049], [10.237, 7.505, 2.044], [7.467, 10.225, 2.018], [9.121, 0.841, 2.006], [10.257, 1.954, 2.036], [0.807, 3.582, 2.037], [3.584, 6.371, 2.0], [1.93, 4.685, 2.029], [6.342, 9.119, 2.042], [4.724, 7.488, 2.036], [1.928, 10.234, 2.017], [3.598, 0.842, 2.015], [6.372, 3.599, 2.017], [4.704, 1.916, 2.021], [0.053, 5.52, 5.712], [2.744, 8.281, 5.744], [11.068, 0.045, 5.762], [2.719, 2.813, 5.673], [5.53, 5.536, 5.717], [8.264, 8.296, 5.681], [5.546, 11.047, 5.7], [8.344, 2.729, 5.785], [1.36, 4.125, 7.143], [4.147, 6.915, 7.219], [1.402, 9.715, 7.072], [4.123, 1.385, 6.972], [6.947, 4.164, 7.038], [9.682, 6.926, 7.013], [6.893, 9.654, 7.137], [9.721, 1.385, 7.24], [2.703, 5.509, 8.637], [5.544, 8.292, 8.619], [2.799, 11.051, 8.357], [5.538, 2.789, 8.344], [8.289, 5.528, 8.34], [11.049, 8.385, 8.423], [8.298, 11.049, 8.606], [0.046, 2.747, 8.593], [4.229, 4.087, 9.93], [6.939, 6.768, 9.801], [4.13, 9.773, 9.823], [6.834, 1.452, 9.907], [9.646, 4.236, 9.851], [1.278, 7.028, 9.973], [9.584, 9.533, 9.936], [1.535, 1.311, 9.814], [6.052, 5.05, 11.105], [8.689, 7.681, 11.115], [5.033, 0.455, 11.099], [7.784, 3.321, 11.152], [10.504, 6.053, 11.15], [2.379, 8.866, 11.177], [0.858, 10.777, 11.382], [3.321, 2.194, 11.135], [5.715, 5.491, 12.487], [8.258, 8.103, 12.534], [5.395, 0.044, 12.484], [8.188, 2.957, 12.597], [10.828, 5.648, 12.546], [2.906, 8.419, 12.56], [2.865, 2.532, 12.57], [0.957, 11.306, 12.767], [-0.712, 10.347, 11.149]], "held_atoms": [0, 1, 2, 3, 4, 5, 6, 7, 8, 9, 10, 11, 12, 13, 14, 15, 16, 17, 18, 19, 20, 21, 22, 23, 24, 25, 26, 27, 28, 29, 30, 31], "kicked_atoms": [62, 80], "direction_of_the_kick": [0, 0, 1], "moves_of_over_0.2_Å_by_the_end_of_the_trial_at_10.31_eV": {"Si 50": [-0.09, -0.1, 0.17], "Si 52": [-0.01, 0.13, 0.18], "Ge 53": [-0.4, 0.35, 0.13], "Ge 54": [0.45, -0.34, 0.04], "Si 57": [0.05, 0.07, 0.3], "Si 58": [-0.06, -0.09, 0.18], "Ge 59": [0.12, -0.16, 0.08], "Ge 61": [-0.34, 0.2, 0.16], "Si 62": [1.06, 1.56, 5.99], "Si 63": [-0.05, -0.02, 0.2], "Ge 65": [-0.01, -0.54, 0.82], "Si 68": [0.11, -0.24, 0.21], "Ge 69": [0.03, -0.11, 0.32], "Si 70": [0.18, 0.01, 0.36], "H 72": [-0.11, -0.13, 0.12], "H 73": [-0.15, -1.51, 0.73], "H 76": [0.49, -0.41, -0.01], "H 77": [0.01, -0.25, 0.27], "H 79": [-0.32, 0.28, 0.17], "O 80": [0.67, -0.64, 5.16]}}, "run_times": ["r²SCAN relaxation in VASP (81 atoms): 281 s on 32 vCPUs (AMD EPYC).", "single point in VASP (r²SCAN), 6 runs (79 to 81 atoms): 82 to 614 s each on 32 vCPUs (AMD EPYC, Intel Xeon).", "single points of a free atom or molecule in VASP, in several spin states (r²SCAN), 3 runs (2 atoms): 47 to 72 s each on 16 vCPUs (AMD EPYC, Intel Xeon).", "a leg of a r²SCAN trajectory in VASP, 13 runs (81 atoms): 823 to 4,750 s each on 32 vCPUs (AMD EPYC, Intel Xeon).", "single points in VASP (r²SCAN, r²SCAN+rVV10, PBEsol, RPBE), 2 runs (79 to 81 atoms): 139 to 356 s each on 32 vCPUs (AMD EPYC).", "single points of a free atom or molecule in VASP, in several spin states (r²SCAN, r²SCAN+rVV10, PBEsol, RPBE) (2 atoms): 80 s on 16 vCPUs (AMD EPYC).", "r²SCAN single point in VASP, with Bader's charges by critic2 (81 atoms): 81 s on 32 vCPUs (AMD EPYC).", "single points in VASP (r²SCAN, HSE06), 2 runs (79 to 81 atoms): 789 to 1,360 s each on 32 vCPUs (AMD EPYC).", "single points of a free atom or molecule in VASP, in several spin states (r²SCAN, HSE06) (2 atoms): 179 s on 16 vCPUs (AMD EPYC)."]}